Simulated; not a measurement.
{"series": "Loss of SiMe3 from Se(SiMe3)Z as a radical, in the gas", "what_changes": "the ligand Z, which stays", "about": "These values are gathered from the members' own records, and the series may have further members that aren't given here. A pair of members is compared in the methods that have both. The methods disagree on it if two put it in opposite orders, each by more than any stated margin, and it's otherwise too close to tell if one is within that margin. Signs are counted likewise. A percentage is null where the mean size is within the margin. Agreement between methods doesn't show that they're right.", "quantities": [{"quantity": "the reaction's enthalpy at 298 K, in kJ/mol", "methods_and_checks": ["Single points, in Gaussian bases, on PBE0-D3(BJ) structures, with shared vibrational and spin–orbit terms. CCSD(T) is in a triple-zeta basis, with MP2's correction to quadruple zeta. A member may never have been made. The check that follows covers only the members that are marked as within it. On 36 measured main-group bond enthalpies (nearly all to H, halogens or alkyls, and none of them to Ga or In), ωB97M-V is off by a mean of 10 kJ/mol (3.1%), and passes the marks that were set beforehand."], "members": [{"member": "SeH(SiMe3) (Z = H)", "note": "It's within the check.", "ωB97M-V": 345.9, "PBE0-D3(BJ)": 338.3, "r²SCAN-D4": 332.2, "ωB97M(2)": 351.3, "CCSD(T)": 346.0}, {"member": "SeMe(SiMe3) (Z = Me)", "note": "It's within the check.", "ωB97M-V": 330.8, "PBE0-D3(BJ)": 321.9, "r²SCAN-D4": 314.7, "ωB97M(2)": 336.7, "CCSD(T)": 332.5}, {"member": "Se(SiMe3)2 (Z = SiMe3, trimethylsilyl)", "note": "It's within the check.", "ωB97M-V": 347.3, "PBE0-D3(BJ)": 338.6, "r²SCAN-D4": 329.6, "ωB97M(2)": 352.9, "CCSD(T)": 349.3}, {"member": "Se(SiMe3)Cl (Z = Cl)", "note": "It's within the check.", "ωB97M-V": 330.6, "PBE0-D3(BJ)": 319.7, "r²SCAN-D4": 311.7, "ωB97M(2)": 334.7, "CCSD(T)": 330.2}], "agreement": {"margin": 4.0, "all methods": {"on_each_member's_sign": {"agree": 4, "disagree": 0}, "on_each_pair's_order": {"agree": 4, "disagree": 0, "too_close_to_tell": 2}}, "PBE0-D3(BJ) against ωB97M-V": {"on_each_member's_sign": {"agree": 4, "disagree": 0}, "on_each_pair's_order": {"agree": 4, "disagree": 0, "too_close_to_tell": 2}, "mean_difference": -9.03, "mean_absolute_difference_as_percent_of_the_mean_size": 2.7, "mean_absolute_difference_in_changes_between_members_as_percent_of_their_mean_size": 15.5}, "r²SCAN-D4 against ωB97M-V": {"on_each_member's_sign": {"agree": 4, "disagree": 0}, "on_each_pair's_order": {"agree": 4, "disagree": 0, "too_close_to_tell": 2}, "mean_difference": -16.6, "mean_absolute_difference_as_percent_of_the_mean_size": 4.9, "mean_absolute_difference_in_changes_between_members_as_percent_of_their_mean_size": 26.4}, "ωB97M(2) against ωB97M-V": {"on_each_member's_sign": {"agree": 4, "disagree": 0}, "on_each_pair's_order": {"agree": 4, "disagree": 0, "too_close_to_tell": 2}, "mean_difference": 5.25, "mean_absolute_difference_as_percent_of_the_mean_size": 1.6, "mean_absolute_difference_in_changes_between_members_as_percent_of_their_mean_size": 8.6}, "CCSD(T) against ωB97M-V": {"on_each_member's_sign": {"agree": 4, "disagree": 0}, "on_each_pair's_order": {"agree": 4, "disagree": 0, "too_close_to_tell": 2}, "mean_difference": 0.85, "mean_absolute_difference_as_percent_of_the_mean_size": 0.3, "mean_absolute_difference_in_changes_between_members_as_percent_of_their_mean_size": 13.5}}}, {"quantity": "the length of the bond that breaks, in Å", "methods_and_checks": ["Relaxed in PBE0-D3(BJ), in the DFT code. On 33 measured gas-phase bond lengths, PBE0-D3(BJ) is off by a mean of 0.009 Å (0.5%), and passes the marks that were set beforehand."], "members": [{"member": "SeH(SiMe3) (Z = H)", "PBE0-D3(BJ)": 2.299}, {"member": "SeMe(SiMe3) (Z = Me)", "PBE0-D3(BJ)": 2.287}, {"member": "Se(SiMe3)2 (Z = SiMe3, trimethylsilyl)", "PBE0-D3(BJ)": 2.29}, {"member": "Se(SiMe3)Cl (Z = Cl)", "PBE0-D3(BJ)": 2.311}]}]}